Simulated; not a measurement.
{"formula": "Sr6SnO8", "space_group": "Fm-3m", "property": "point defect", "of": {"defect": "Li on Sr's site"}, "method": {"name": "HSE06 supercell at one k-point, with the atoms held where r²SCAN left them after a search in PBEsol, and corrected for its size", "program": "VASP 6.6.1, with our DFT code for the band gap and the permittivities, and pydefect 0.10.1 for the correction", "known_error": "Only two deep acceptors' levels were checked, which were 0.06 and 0.13 eV deeper than measured; it binds localised holes less deeply than our study in r²SCAN, by up to 2 eV in the widest gaps."}, "notes": ["VASP then ran HSE06 on three of the defect's structures and on the perfect cell, with the atoms held. Those are the states that were stable in r²SCAN or might become so, and the hybrid hasn't tested any other charge. The valence-band top is the perfect cell's highest level, moved by r²SCAN's step from its k-point to the true top, and the gap of 4.0 eV is HSE06's by our DFT code. These values leave out spin–orbit coupling, which hardly changes the ground state's gap.", "This Li has no valence electron left to give once the defect's charge is −1, so at +1 the further holes are on the host's atoms. Only the nearest neighbours are listed, so longer bonds may be left out.", "The remaining notes are on the crystal's structure and ground state.", "The gap in r²SCAN is typically 20 to 30% too narrow, by our tests."], "caution": "Some of these results are doubtful; see the notes after them.", "values": {"host_band_gap_eV": 3.97, "stable_charges": [1, -1], "transition_levels": [{"charges": "+1/-1", "above_valence_band_eV": 1.05, "below_conduction_band_eV": 2.92}]}, "structure": {"cell": {"a": 10.135}, "sites": [["Sr", "24d", 0, 0.25, 0.25], ["Sn", "4a", 0, 0, 0], ["O", "8c", 0.25, 0.25, 0.25], ["O", "24e", 0.2105, 0, 0]], "relaxed_in": "r²SCAN", "starting_structure": "a calculated one, made by putting other elements into a structure from the Materials Project or the Crystallography Open Database and relaxing it with the learned potential PET-OMat"}, "ground_state": {"method": "r²SCAN", "program": "our DFT code", "energy_above_hull_meV_per_atom": 31, "magnetic_order": "none"}, "notes_on_the_results": {"notes": ["Charges from +3 to −1 were calculated, in a supercell of 60 atoms whose images lie 10.1 Å apart. There, at one mean-value k-point, away from Γ, VASP relaxed 16 defect structures with PBEsol, and then, with r²SCAN, the best at each charge that the defect held. A relaxation stops, often at its first step in the second functional, once it is predicted to gain under 4 meV more in the first or 8 meV in the second, and that gain is counted. One that runs out of steps may have up to 50 meV left. The size correction (after Kumagai and Oba) uses a static permittivity of 12.1.", "As the Fermi level rises through the gap, the defect's charge goes from +1 to −1. (+1/−1) lies 1.05 eV above the valence-band top and 2.92 eV below the conduction-band bottom. It takes more than one electron at once (negative U), and there the charge 0 lies 0.20 eV higher.", "Counting from the valence-band top, the study from r²SCAN's energies, in the same gap, has (+1/0) unsettled at 0.67 eV; (0/−1) at 1.23 eV. That study's energy at a charge of 0 isn't plain r²SCAN's, whose self-interaction tends to spread a carrier. The trapped hole's energy is taken from its orbital, as calculated in the same structure without that carrier.", "At a charge of −1, it has 3 O at 2.03 to 2.15 Å, where Sr had 6 O at 2.53 to 2.57 Å (of which 3 O are now 3.08 to 3.30 Å away), and lies 0.7 Å off the site. At a charge of +1, it has 4 O at 1.96 to 2.36 Å, where Sr had 6 O at 2.53 to 2.57 Å (of which 2 O are now 3.14 to 3.46 Å away), and lies 0.8 Å off the site, and one O atom has moved 2.6 Å off its site, and two O have formed a bond of 1.49 Å.", "At a charge of +1, HSE06 leaves a force of 0.7 eV/Å, net of any in the perfect cell, on an atom, so that state might gain up to some tenths of an eV by relaxing. With self-interaction taken out, the study in r²SCAN traps a hole 1.23 eV from the valence-band top, at a charge of 0. Methods can differ by half an eV or more on such a carrier, even on one structure.", "HSE06 often makes so wide a gap too narrow, by a few tenths of an eV or, in the widest, by over 2 eV, so levels may lie further from one edge or both than is given, and one just inside the true gap may be missed."]}, "run_times": {"this_property": ["Our DFT code, r²SCAN single point (15 atoms, 4×4×4 k-mesh): 11 s on 4 vCPUs (Intel Xeon 6975P-C).", "Our DFT code, HSE06 single point (15 atoms, 4×4×4 k-mesh): 19 s on 16 vCPUs (Intel Xeon 6975P-C).", "Our DFT code, r²SCAN single point with band energies (15 atoms, 4×4×4 k-mesh, bands at 4 k-points): 7 s on 4 vCPUs (Intel Xeon Platinum 8488C).", "Our DFT code, r²SCAN DFPT Γ-point phonons, permittivity and Born charges with their ground state (15 atoms, 4×4×4 k-mesh, further k-points of its own for the field's response): 35 s on 16 vCPUs (AMD EPYC).", "pydefect, finite-size charge corrections, 30 runs: 2 to 5 s each on 4 vCPUs, summing to 92 s.", "Its runs, timed or not, include those on the perfect crystal, and the semilocal search for the defect's structures."]}}